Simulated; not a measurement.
{"formula": "UCI", "space_group": "C2/m", "property": "electric field gradients and quadrupole couplings", "method": {"name": "r²SCAN+rVV10", "program": "dft", "known_error": "In our tests on 74 crystals, none a known magnet or with a U, 83 quadrupole couplings lay typically 10% from the measured ones, but small ones can be far off, and in four salts with nearly degenerate d orbitals Fe's Mössbauer splittings were mostly 1.6 to 3 times too large."}, "notes": ["The gradients are for atoms at rest. Vzz is the tensor's principal value of largest size. A coupling is the size of eQVzz/h, for the isotope's tabulated quadrupole moment Q (Stone, IAEA, INDC(NDS)-0833, 2021).", "Spin–orbit coupling is left out, which can move the gradients at and beside U and I. In our tests it moved some heavy elements' by next to nothing, and Bi's in Bi₂Se₃ by over half.", "The gradients are those of the magnetic state, whose order, uneven filling of the orbitals or slight distortion can give a site a gradient or an asymmetry that the structure's symmetry forbids. Where it makes a site's atoms differ, the largest is given. An NQR line leaves out the hyperfine field of that order, which would split it.", "The remaining notes are on the crystal's structure and ground state.", "A partly filled 5f shell has several states in r²SCAN, and a calculation can end in one that is up to 0.1 eV per atom above the lowest, with another gap and another ranking of the magnetic orders. In our tests, r²SCAN's volumes for metals with moments on uranium ran from 4% too small to 7% too large.", "DFT can miss strong correlation in the 5f bands of uranium, so the real states at the Fermi level may be quite different.", "Without a U, r²SCAN+rVV10 can turn an insulating oxide or halide with moments into a metal.", "r²SCAN+rVV10 can give a metal moments that are too large, or that the real one lacks, and can choose the wrong order."], "caution": "Some of these results are doubtful; see the notes after them.", "structure": {"cell": {"a": 7.316, "b": 3.786, "c": 10.546, "beta": 93.17}, "sites": [["U", "4i", 0.1454, 0, 0.127], ["C", "4i", 0.4199, 0, 0.0335], ["I", "4i", 0.1683, 0, 0.6647]], "relaxed_in": "r²SCAN+rVV10", "starting_structure": "a calculated one from the Alexandria database"}, "values": {"sites": {"U": {"Vzz_1e21_V_per_m2": null}, "C": {"Vzz_1e21_V_per_m2": -2.2, "asymmetry": 0.11}, "I": {"Vzz_1e21_V_per_m2": 6.92, "asymmetry": 0.66, "Vzz_axis": "at 38° to its shortest bond (to U)", "isotope": "127I", "quadrupole_coupling_size_MHz": 115, "highest_NQR_line_MHz": 32.2}}}, "ground_state": {"method": "r²SCAN+rVV10", "program": "dft", "energy_above_hull_meV_per_atom": 0, "magnetic_order": "antiferromagnetic"}, "notes_on_the_results": {"notes": ["In 10²¹ V/m², Vzz comes out as −13.3 (asymmetry 0.23) at U. That isn't given as a value, since the f shell may be partly filled, and this calculation can't be relied on for which of its orbitals are filled.", "By Löwdin's projections, I's p orbital along the axis of Vzz holds 1.68 electrons, and the two across it 1.71 each on average. These counts move charge from anions to cations, so they compare only between sites with like neighbours, and to about 0.03 electron. In our tests an imbalance of under 0.2 electron followed the gradient poorly.", "At C, a coarser mesh of k-points may change the gradient by up to a quarter, or by 0.04 × 10²¹ V/m² where it is small.", "The remaining notes are on the crystal's structure and ground state.", "The ground state's moments on uranium are the spins alone, without the orbital moments that spin–orbit coupling brings. The real moments on uranium, and their order, may be quite different, and in many such metals they vanish.", "Spin–orbit coupling takes the ground state's density of states at the Fermi level from 0.29 to 0.47 per eV per atom."]}, "run_times": {"this_property": ["r²SCAN+rVV10 single point with electric field gradients (6 atoms, 2,904 k-points, spin-polarised): 9.9 min on 32 vCPUs (Intel Xeon).", "r²SCAN+rVV10 single point with electric field gradients (6 atoms, 1,296 k-points, spin-polarised): 10 min on 16 vCPUs (Intel Xeon).", "r²SCAN+rVV10 single point (6 atoms, 676 k-points, spin-polarised): 6.5 min on 16 vCPUs (Intel Xeon).", "Together these used 9.7 vCPU-hours."]}}